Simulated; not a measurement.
{"property": "hyperfine couplings of a paramagnetic defect, as ESR and ENDOR would see them", "host": "β-Ga₂O₃", "formula": "Ga2O3", "defect": "Fe on a site of Ga next to Mg on a site of Ga", "symbol": "Fe_Ga–Mg_Ga", "charge": 1, "spin_S": "3/2", "lies_on": "site 2 of Ga's 2 kinds (6 O at a mean 2.00 Å in the crystal) and site 2 of Ga's 2 kinds (6 O at a mean 2.00 Å in the crystal)", "method": "Every coupling is calculated by DFT, and not measured, in the plane-wave PAW program VASP 6.6.1 (a patched build), with the tensors as in Szász, Hornos, Marsman and Gali (Phys. Rev. B 88, 075202). Each is under its method's name: the screened hybrid HSE06; DD-PBE0, an unscreened hybrid with a share of 1/ε∞ = 0.265 of exact exchange (with ε∞ from r²SCAN in our DFT code); the meta-GGA r²SCAN; or the GGA PBEsol. With less exact exchange a trapped carrier tends to spread further. The cell has 170 sites, on r²SCAN's lattice from our DFT code, with the Γ point alone, a cutoff of 405 eV and the PAW files Fe_pv, Ga_d_GW, Mg_pv and O. The starting structure and the spin came from an earlier search over sites, shapes and spins, in r²SCAN and HSE06 in our DFT code. HSE06 relaxed it at that spin, aiming at forces under 0.05 eV/Å. Each method was then made self-consistent at that one structure and spin, from HSE06's orbitals. The contact term includes VASP's perturbative term for the core's polarisation at Fe and O, which VASP finds with a GGA's potential in every method. It leaves out the frozen core's polarisation at Ga and Mg. No zero-field splitting is given, since this method can't give one for spins on heavier atoms or on separate anions. The calculation is scalar-relativistic, with no spin–orbit coupling, and so has no g shift and no orbital term. It has no vibrations either. Nuclear spins, moments and abundances are from EasySpin's table, after Stone (IAEA INDC(NDS)-0658 and 0650).", "lab_check": "For transition-metal guests' own nuclei, the method missed its check against 28 measured couplings: HSE06's median error in a coupling's size was 39%, with 8 within 30%. DD-PBE0's was 39%, r²SCAN's 51% and PBEsol's 48%. Even the 16 d³ and d⁵ ions of V to Fe, which have little orbital moment, were all too small in size in HSE06, by 30 to 57%. The 5 d⁷ and d⁸ ions of Co, Ni and Cu, whose orbital term is left out, were all too large, by 15 to 216%. For nuclei other than transition-metal guests' own, the method passed its check against 73 measured couplings of 45 centres: HSE06's median error in a coupling's size was 7%, with 65 within 30%. DD-PBE0's was 7%, r²SCAN's 10% and PBEsol's 19%. HSE06's median error in 16 measured quadrupole couplings' sizes was 8%, and 58 of 71 centres had the point group of their source's model. Signs weren't checked, and many of the measured values were read from abstracts or from others' tables. Another 8 measured centres have no finished calculation.", "known_error": "In tests in HSE06 on a few centres, the largest coupling of the atom with the most spin changed by up to 7% in a cell twice as large (5 centres, in SiC, AlN, Si₃N₄ and HfO₂), by up to 3% with a higher cutoff and finer grids (9 centres), and by under 1% when relaxed further (10). In the first two of those tests, weaker couplings changed by up to 11% and 6%. All of those were at the Γ point. For five more centres in smaller cells of InGaZnO₄, In₂O₃ and ZnO, three of them at a mean-value point, the higher cutoff and finer grids changed none by over 4%. In narrower gaps the spin reaches further, and the errors are larger: for Se⁺ in Si, in PBEsol, 512 sites on a mesh changed the nearest Si's coupling by about 20%, and a weaker one by over a factor of two. Each PAW file was tested on a few small radicals or free ions, against all-electron X2C in PySCF in the same functional, with the coupling's operator by our own code. Each isotope below has VASP's error in a for the worst test with s-like spin, and for the worst with pure p or d spin, whose a comes from polarisation alone, where there was such a test. Those errors are percentages of the all-electron HSE06 value, and a positive one lies on the side away from zero. With p or d spin, much of r²SCAN's and PBEsol's difference from HSE06 in a is this error in the core's treatment, so b and the atoms' spins compare the functionals more fairly. The field gradients weren't tested in that way. Quadrupole couplings of B, Zn, Ga, Ge and In may be somewhat off. Searching 61 defects again, with three times the random moves, found a lower state at 7 of their 183 stable charges (4%).", "definitions": "Couplings are for H = S·A·I, with the state's whole spin S, and include the sign of the isotope's magnetic moment. The isotropic part a is the contact term. The axial part b is half of the dipolar principal value of largest size, so an axial tensor has a + 2b along its axis and a − b across it. At g = 2, 28.0 MHz splits a line by 1 mT. Vzz is the electric field gradient's principal value of largest size, and η is |Vxx − Vyy|/|Vzz|. In the methods other than HSE06, b and Vzz are from the principal values whose axes lie nearest to HSE06's. An atom's spin is the net spin, in electrons, of all the space that is nearer to it than to any other atom, so a vacancy's is shared among its neighbours. The parts by angular momentum are those within its PAW sphere, which misses much of a diffuse orbital and can take in some of a neighbour's. Places are in Å from the defect's middle. They and the axes are in the Cartesian frame of the primitive cell below. A small v is a vacancy.", "notes": ["Another state, with S = 5/2, was relaxed too, and in HSE06 lies 0.10 eV above this one, which is too close to tell which is the ground state.", "Spin lies in the d shell of Fe. Except in high-spin d⁵ and octahedral d³, the missing orbital term can change its couplings by up to a factor of three, or even their sign."], "structure_in_HSE06": {"in_words": "One Mg lies on a 6-fold site of Ga, with 6 O at 1.97 to 2.20 Å. One Fe lies on a 6-fold site of Ga, with 6 O at 1.75 to 1.98 Å. Those two atoms are 3.08 Å apart.", "atoms_as_element_x_y_z_spin": ["Mg 0.00 -1.54 0.01 0.00", "Fe 0.00 1.54 -0.01 2.86", "O 0.32 0.26 -1.16 0.15", "O 0.28 2.96 -1.13 0.04", "O -1.83 1.54 -0.33 0.04", "O 1.82 1.57 0.56 -0.08", "O -0.16 0.20 1.34 -0.02", "O -1.93 -1.48 -0.38 0.01", "O -0.18 2.99 1.33 -0.04", "O 0.41 -3.07 -1.22 0.00", "O 1.92 -1.44 0.70 0.01", "O -0.14 -3.07 1.41 0.00"]}, "spin_on_all_atoms_by_element": {"HSE06": {"Fe": 2.86, "Ga": 0.03, "Mg": 0.0, "O": 0.11}, "DD-PBE0": {"Fe": 2.89, "Ga": 0.03, "Mg": 0.0, "O": 0.08}, "r²SCAN": {"Fe": 2.49, "Ga": 0.02, "Mg": 0.01, "O": 0.48}, "PBEsol": {"Fe": 2.21, "Ga": 0.03, "Mg": 0.01, "O": 0.75}}, "isotopes": {"⁵⁷Fe": {"I": "1/2", "γ/2π_MHz/T": 1.379, "natural_abundance_percent": 2.119, "tests_on_radicals": {"with pure d spin": {"all_electron_a_in_HSE06_MHz": -40.0, "VASP's_error_percent": {"HSE06": -3, "r²SCAN": 23, "PBEsol": 2}}}}, "²⁵Mg": {"I": "5/2", "γ/2π_MHz/T": -2.608, "Q_barn": 0.199, "natural_abundance_percent": 10.0, "tests_on_radicals": {"with s-like spin": {"all_electron_a_in_HSE06_MHz": -177, "VASP's_error_percent": {"HSE06": 0, "r²SCAN": -6, "PBEsol": 0}}, "VASP's_error_in_b_in_HSE06_percent": 1}}, "¹⁷O": {"I": "5/2", "γ/2π_MHz/T": -5.774, "Q_barn": -0.0256, "natural_abundance_percent": 0.038, "tests_on_radicals": {"with s-like spin": {"all_electron_a_in_HSE06_MHz": -275, "VASP's_error_percent": {"HSE06": 3, "r²SCAN": 15, "PBEsol": 6}}, "with pure p spin": {"all_electron_a_in_HSE06_MHz": -58.8, "VASP's_error_percent": {"HSE06": 5, "r²SCAN": 69, "PBEsol": 19}}, "VASP's_error_in_b_in_HSE06_percent": 2}}, "⁶⁹Ga": {"I": "3/2", "γ/2π_MHz/T": 10.248, "Q_barn": 0.171, "natural_abundance_percent": 60.108, "tests_on_radicals": {"with s-like spin": {"all_electron_a_in_HSE06_MHz": 1783, "VASP's_error_percent": {"HSE06": -1, "r²SCAN": -3, "PBEsol": 0}}, "with pure p spin": {"all_electron_a_in_HSE06_MHz": -310, "VASP's_error_percent": {"HSE06": 22, "r²SCAN": 31, "PBEsol": 5}}, "VASP's_error_in_b_in_HSE06_percent": -2}}}, "about_the_shells": "No symmetry was imposed on the runs. The approximate point group has those of the crystal's operations that keep the nearby atoms within 0.07 Å (0.2 Å in a flexible network, if its bonds match), and the main spins and their couplings within 15%, in HSE06 or on a mesh if one was run. Spins and tensors are averaged over it, since the supercell and its k-point often have less symmetry than the defect. Where they split like nuclei by more than that, the group found is too low. A shell is the nuclei of one element that lie about as far from the defect's middle and whose principal values match within about 5% of the largest, by symmetry or by chance. Its values are their mean, and its place, neighbours and axis are those of one of them. Only the defect's own atoms, those with the most spin and the most strongly coupled are given, and none that lies nearly as close to the defect's image in the next cell. The values are for one frozen structure, whose spin can be gathered on fewer atoms than ESR finds. A real centre that hops or tunnels between like distortions shows their average, and one on another of the host's sites may differ.", "approximate_point_group": "C1", "shells": [{"nucleus": "⁵⁷Fe", "count": 1, "role": "the defect's own and the one with the most spin in HSE06", "place_Å": "0.00 1.54 -0.01", "neighbours": "6 O at 1.75 to 1.98 Å", "spin_on_each_atom": {"HSE06": 2.856, "DD-PBE0": 2.892, "r²SCAN": 2.487, "PBEsol": 2.209}, "spin_in_its_sphere_in_HSE06": {"s": 0.015, "p": 0.029, "d": 2.79}, "isotropic_a_MHz": {"HSE06": -14.5, "DD-PBE0": -14.7, "r²SCAN": -12.2, "PBEsol": -13.3}, "core's_part_of_a_in_HSE06_MHz": -32.5, "axial_b_MHz": {"HSE06": 0.45, "DD-PBE0": 0.45, "r²SCAN": 0.38, "PBEsol": 0.36}, "principal_values_in_HSE06_MHz": [-15.3, -14.6, -13.6], "axis_of_b_in_HSE06": "0.06 0.74 -0.67"}, {"nucleus": "²⁵Mg", "count": 1, "role": "the defect's own", "place_Å": "0.00 -1.54 0.01", "from_the_nearest_atom_with_the_most_spin_Å": 3.08, "neighbours": "6 O at 1.97 to 2.20 Å", "spin_on_each_atom": {"HSE06": 0.004, "DD-PBE0": 0.004, "r²SCAN": 0.005, "PBEsol": 0.007}, "spin_in_its_sphere_in_HSE06": {"s": 0.001, "p": 0.001}, "isotropic_a_MHz": {"HSE06": -0.64, "DD-PBE0": -0.65, "r²SCAN": -0.54, "PBEsol": -0.63}, "axial_b_MHz": {"HSE06": -0.24, "DD-PBE0": -0.24, "r²SCAN": -0.25, "PBEsol": -0.26}, "principal_values_in_HSE06_MHz": [-1.13, -0.4, -0.4], "axis_of_b_in_HSE06": "0.02 1.00 -0.07", "quadrupole_coupling_eQVzz/h_MHz": {"HSE06": 8.39, "DD-PBE0": 8.36, "r²SCAN": 8.21, "PBEsol": 7.68}, "η_in_HSE06": 0.96}, {"nucleus": "¹⁷O", "count": 1, "place_Å": "0.32 0.26 -1.16", "from_the_nearest_atom_with_the_most_spin_Å": 1.75, "neighbours": "1 Fe at 1.75 Å, 1 Ga at 1.92 Å and 1 Mg at 2.17 Å", "spin_on_each_atom": {"HSE06": 0.153, "DD-PBE0": 0.144, "r²SCAN": 0.223, "PBEsol": 0.268}, "spin_in_its_sphere_in_HSE06": {"s": 0.004, "p": 0.123}, "isotropic_a_MHz": {"HSE06": -10.9, "DD-PBE0": -11.1, "r²SCAN": -13.1, "PBEsol": -6.32}, "core's_part_of_a_in_HSE06_MHz": 7.18, "axial_b_MHz": {"HSE06": 10.3, "DD-PBE0": 10.5, "r²SCAN": 8.75, "PBEsol": 8.57}, "principal_values_in_HSE06_MHz": [-28.6, -13.6, 9.64], "axis_of_b_in_HSE06": "-0.22 0.79 0.58", "quadrupole_coupling_eQVzz/h_MHz": {"HSE06": -7.14, "DD-PBE0": -7.27, "r²SCAN": -6.07, "PBEsol": -5.21}, "η_in_HSE06": 0.23}, {"nucleus": "¹⁷O", "count": 1, "place_Å": "0.28 2.96 -1.13", "from_the_nearest_atom_with_the_most_spin_Å": 1.83, "neighbours": "1 Fe at 1.83 Å and 2 Ga at 1.91 to 2.05 Å", "spin_on_each_atom": {"HSE06": 0.039, "DD-PBE0": 0.032, "r²SCAN": 0.103, "PBEsol": 0.141}, "spin_in_its_sphere_in_HSE06": {"s": 0.002, "p": 0.026}, "isotropic_a_MHz": {"HSE06": -7.15, "DD-PBE0": -7.32, "r²SCAN": -8.32, "PBEsol": -4.75}, "core's_part_of_a_in_HSE06_MHz": 1.7, "axial_b_MHz": {"HSE06": 6.91, "DD-PBE0": 7.07, "r²SCAN": 5.68, "PBEsol": 5.57}, "principal_values_in_HSE06_MHz": [-19.9, -8.25, 6.68], "quadrupole_coupling_eQVzz/h_MHz": {"HSE06": -6.57, "DD-PBE0": -6.67, "r²SCAN": -5.56, "PBEsol": -4.79}, "η_in_HSE06": 0.84}, {"nucleus": "¹⁷O", "count": 1, "place_Å": "-1.83 1.54 -0.33", "from_the_nearest_atom_with_the_most_spin_Å": 1.86, "neighbours": "1 Fe at 1.86 Å and 2 Ga at 1.89 to 1.91 Å", "spin_on_each_atom": {"HSE06": 0.038, "DD-PBE0": 0.035, "r²SCAN": 0.079, "PBEsol": 0.107}, "spin_in_its_sphere_in_HSE06": {"s": 0.002, "p": 0.027}, "isotropic_a_MHz": {"HSE06": -6.61, "DD-PBE0": -6.89, "r²SCAN": -7.34, "PBEsol": -4.35}, "core's_part_of_a_in_HSE06_MHz": 1.68, "axial_b_MHz": {"HSE06": -4.75, "DD-PBE0": -4.71, "r²SCAN": -5.2, "PBEsol": -5.84}, "principal_values_in_HSE06_MHz": [-16.1, -5.89, 2.18], "quadrupole_coupling_eQVzz/h_MHz": {"HSE06": 7.2, "DD-PBE0": 7.24, "r²SCAN": 6.52, "PBEsol": 6.02}, "η_in_HSE06": 0.83}, {"nucleus": "⁶⁹Ga", "count": 1, "place_Å": "-0.01 4.63 0.01", "from_the_nearest_atom_with_the_most_spin_Å": 3.09, "neighbours": "6 O at 1.92 to 2.12 Å", "spin_on_each_atom": {"HSE06": 0.003, "DD-PBE0": 0.003, "r²SCAN": 0.003, "PBEsol": 0.003}, "spin_in_its_sphere_in_HSE06": {"s": 0.001, "p": 0.002}, "isotropic_a_MHz": {"HSE06": 8.23, "DD-PBE0": 8.6, "r²SCAN": 5.06, "PBEsol": 5.19}, "axial_b_MHz": {"HSE06": 1.03, "DD-PBE0": 1.03, "r²SCAN": 1.01, "PBEsol": 1.04}, "principal_values_in_HSE06_MHz": [10.3, 7.4, 7.0], "axis_of_b_in_HSE06": "0.00 1.00 -0.01", "quadrupole_coupling_eQVzz/h_MHz": {"HSE06": 17.9, "DD-PBE0": 18.0, "r²SCAN": 17.0, "PBEsol": 16.8}, "η_in_HSE06": 0.73}, {"nucleus": "¹⁷O", "count": 1, "place_Å": "1.82 1.57 0.56", "from_the_nearest_atom_with_the_most_spin_Å": 1.91, "neighbours": "1 Fe at 1.91 Å and 3 Ga at 1.92 to 2.20 Å", "spin_on_each_atom": {"HSE06": -0.08, "DD-PBE0": -0.086, "r²SCAN": -0.031, "PBEsol": -0.011}, "spin_in_its_sphere_in_HSE06": {"p": -0.074}, "isotropic_a_MHz": {"HSE06": -2.14, "DD-PBE0": -2.21, "r²SCAN": -1.65, "PBEsol": -1.63}, "core's_part_of_a_in_HSE06_MHz": -3.98, "axial_b_MHz": {"HSE06": 5.67, "DD-PBE0": 5.96, "r²SCAN": 3.46, "PBEsol": 2.6}, "principal_values_in_HSE06_MHz": [9.21, -8.25, -7.37], "axis_of_b_in_HSE06": "0.84 0.05 0.54", "quadrupole_coupling_eQVzz/h_MHz": {"HSE06": -5.83, "DD-PBE0": -5.94, "r²SCAN": -5.0, "PBEsol": -4.39}, "η_in_HSE06": 0.6}, {"nucleus": "¹⁷O", "count": 1, "place_Å": "-0.16 0.20 1.34", "from_the_nearest_atom_with_the_most_spin_Å": 1.91, "neighbours": "1 Fe at 1.91 Å, 2 Ga at 1.91 to 2.07 Å and 1 Mg at 2.20 Å", "spin_on_each_atom": {"HSE06": -0.019, "DD-PBE0": -0.023, "r²SCAN": 0.022, "PBEsol": 0.046}, "spin_in_its_sphere_in_HSE06": {"s": 0.001, "p": -0.021}, "isotropic_a_MHz": {"HSE06": -3.31, "DD-PBE0": -3.49, "r²SCAN": -3.31, "PBEsol": -1.75}, "core's_part_of_a_in_HSE06_MHz": -1.01, "axial_b_MHz": {"HSE06": 4.22, "DD-PBE0": 4.31, "r²SCAN": 3.19, "PBEsol": 2.92}, "principal_values_in_HSE06_MHz": [-8.8, -6.25, 5.14], "axis_of_b_in_HSE06": "0.11 -0.64 0.76", "quadrupole_coupling_eQVzz/h_MHz": {"HSE06": -6.26, "DD-PBE0": -6.32, "r²SCAN": -5.61, "PBEsol": -4.99}, "η_in_HSE06": 0.68}], "agreement_between_methods": {"about": "Each is against HSE06. The overlap is 1 − Σ|s − s′|/Σ(|s| + |s′|) over all atoms, and is 1 where their spins are the same. The counts and the mean are over the shells above that have a principal value of 5 MHz or more in HSE06, and the mean is of the changes' sizes, in the principal value whose axis lies nearest to that of HSE06's largest. DD-PBE0 has nearly HSE06's share of exact exchange in this host, so their agreement is little test.", "DD-PBE0": {"overlap_of_the_atoms'_spins": 0.99, "shells_with_the_same_sign_of_a": "7 of 7", "same_strongest_shell": true, "mean_change_in_the_largest_principal_value_percent": 3}, "r²SCAN": {"overlap_of_the_atoms'_spins": 0.89, "shells_with_the_same_sign_of_a": "7 of 7", "same_strongest_shell": true, "mean_change_in_the_largest_principal_value_percent": 16}, "PBEsol": {"overlap_of_the_atoms'_spins": 0.8, "shells_with_the_same_sign_of_a": "7 of 7", "same_strongest_shell": true, "mean_change_in_the_largest_principal_value_percent": 21}}, "host_crystal": {"space_group": "C2/m", "primitive_cell_Å": ["0.0000 3.0398 0.0000", "-1.3888 0.0000 5.6410", "6.1283 -1.5199 0.0022"], "supercell_matrix": [[-2, -2, -1], [-4, 1, 0], [1, -1, -2]], "nearest_image_Å": 12.6}, "run_times": ["a rough start in PBEsol or PBEsol+U, an HSE06 relaxation, and the couplings in HSE06 and then in the three other methods, in VASP (170 atoms): 16,949 s on 32 vCPUs (AMD EPYC).", "a rough start in PBEsol or PBEsol+U and an HSE06 relaxation of the other state, in VASP (170 atoms): 7,503 s on 32 vCPUs (AMD EPYC)."]}